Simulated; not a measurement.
{"formula": "SrSnAs", "space_group": "P4/nmm", "property": "orbital make-up of the electronic states", "method": {"name": "r²SCAN+rVV10, with Löwdin's projections of the states", "program": "our DFT code", "known_error": "In our tests on 61 crystals, our DFT code and VASP agreed within 0.05 eV on a centre and 1 point on a share nine times in ten, but another choice of orbitals often changes a share by 10 to 60% of itself, and typically moves a centre by 0.1 eV, or by 0.3 for an early metal's d and 0.7 for a metal's p."}, "notes": ["Our DFT code projects the states on free atoms' orbitals, made orthogonal by Löwdin's method, and our own script averages over energy, so counts and shares are approximate.", "A shell's centre is the mean energy of the middle 80% of its filled states, over all its element's atoms, and its marks are the means around their 10% and 90% points. Its count includes its share of the bonds, so a formally empty shell has one too.", "Energies are from the Fermi level, and states are counted down to −17 eV. A shell may have gaps between its marks, so its centre is a mean and needn't be a level. Weight in a distant band can pull a mark far out, and the centre too.", "Densities of states are of both spins, and are converged to about 5%, except beside narrow peaks and in dips. Those at the Fermi level are averaged over about 0.1 eV, so beside a steep edge they take in its tail.", "The rest of the states lies in shells that aren't named, such as most elements' outer s, or in no orbital, as between the atoms. Most metals' empty p shells aren't projected on, so their neighbours' counts and shares take in part of that weight.", "The empty d shell of Sr is projected on for the shares, and not for the counts.", "The d shell of Sr is wide enough to take in part of the neighbours' states, so its weight at the Fermi level can be too high.", "These states are calculated without spin–orbit coupling, which would split Sn 5p."], "structure": {"origin_choice": 2, "cell": {"a": 4.428, "c": 9.109}, "sites": [["Sr", "2c", 0.25, 0.25, 0.1707], ["Sn", "2c", 0.25, 0.25, 0.5484], ["As", "2c", 0.25, 0.25, 0.8283]], "relaxed_in": "r²SCAN+rVV10", "starting_structure": "a calculated one, made by putting other elements into a structure from the Materials Project or the Crystallography Open Database and relaxing it with the learned potential PET-OMat"}, "values": {"filled_shells": {"Sn 5s": {"electrons_per_atom": 1.6, "centre_eV": -7.16, "lower_mark_eV": -10.7, "upper_mark_eV": -3.0}, "Sn 5p": {"electrons_per_atom": 2.5, "centre_eV": null, "lower_mark_eV": null, "upper_mark_eV": -0.9}, "As 4s": {"electrons_per_atom": 1.7, "centre_eV": -10.3, "lower_mark_eV": -10.9, "upper_mark_eV": -6.8}, "As 4p": {"electrons_per_atom": 4.4, "centre_eV": -1.95, "lower_mark_eV": -3.9, "upper_mark_eV": -0.8}}, "states_at_the_fermi_level_per_eV_per_atom": 0.29, "mean_states_per_eV_per_atom_in_ranges_from_the_fermi_level": {"−1.5 to 0 eV": 0.41, "−0.3 to 0 eV": 0.28, "0 to 0.3 eV": 0.29, "0 to 1.5 eV": 0.23}, "shares_at_the_fermi_level_percent": {"Sn 5p": 41, "As 4p": 37, "Sr 4d": 13, "Sn 5s": 5, "the rest": 3}, "states_at_the_fermi_level_per_eV_per_atom_of_its_element": {"Sr 4d": 0.11, "Sn 5s": 0.047, "Sn 5p": 0.36, "As 4s": 0.003, "As 4p": 0.32}}, "ground_state": {"method": "r²SCAN+rVV10", "program": "our DFT code", "energy_above_hull_meV_per_atom": 0, "magnetic_order": "none"}, "notes_on_the_results": {"notes": ["Part of Sn 5p lies far down, among the s bands, which pull its lower mark down to −8.3 eV, and can pull its centre too, which comes out at −3.04 eV, so neither is given as a value.", "Within 1.5 eV of the Fermi level the density of states, per eV and atom and averaged over about 0.1 eV, is highest (0.79) at the lower end of that range. Within 1.5 eV of the Fermi level it is lowest (0.16) at +0.80 eV."]}, "run_times": {"this_property": ["Our DFT code, r²SCAN+rVV10 single point with density of states, 2 runs (6 atoms, 256 k-points, 1,800-point k-mesh for the density of states): 13 to 14 s each on 16 vCPUs (AMD EPYC).", "Of these, the runs added for the analysis of the shells (methods run: r²SCAN+rVV10) used 3.5 vCPU-minutes.", "Of these, the runs added for the analysis of the Fermi level (methods run: r²SCAN+rVV10) used 3.7 vCPU-minutes.", "A calculation may also rest on runs that weren't added for it."]}}